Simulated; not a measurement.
{"formula": "ErMnNi4", "space_group": "F-43m", "property": "magnetic moments under pressure", "method": {"name": "r²SCAN, from cells of slightly less and more volume with the shape and atoms relaxed, at 0 K", "program": "our DFT code", "known_error": "In our tests of r²SCAN on three strongly magnetic metals, the net moment's fall with pressure was within 12% of the measured one in two of them, but three times too small in YFe₂, and in 29 crystals whose d ln m/d ln V was 1 or more, another meta-GGA found no magnetic order in half, and typically differed by a factor of two in the rest; none of those tests used our PAW files with 4f in the core."}, "notes": ["The remaining notes are on the crystal's structure and ground state.", "Er is calculated as trivalent, with its 4f electrons held in the core, so their moment and levels are left out. Its PAW file is pslibrary's, regenerated with an added f projector that was set by agreement with VASP.", "r²SCAN can give a metal moments that are too large, or that the real one lacks, and can choose the wrong order."], "values": {"log_moment_slope_with_log_volume": 0.35, "hydrostatic_bulk_modulus_GPa": 153}, "structure": {"cell": {"a": 6.842}, "sites": [["Er", "4a", 0, 0, 0], ["Mn", "4c", 0.25, 0.25, 0.25], ["Ni", "16e", 0.624, 0.624, 0.624]], "relaxed_in": "r²SCAN", "starting_structure": "a calculated one from the Materials Project"}, "ground_state": {"method": "r²SCAN", "program": "our DFT code", "energy_above_hull_meV_per_atom": 8, "magnetic_order_without_4f_moments": "ferromagnetic"}, "notes_on_the_results": {"notes": ["With 2% less and more volume (steps of 0.02 in ln V), and the shape and atoms relaxed, in the same magnetic order, the pressure changes by +3.20 and −2.92 GPa, which is a bulk modulus of 153 GPa.", "The integral of the spin density's size, which is 1.10 μB per atom, changes by −0.69% when squeezed and by +0.69% when stretched, so d ln m/d ln V is 0.35. The net moment changes by −0.011 and +0.011 μB per formula unit."]}, "run_times": {"this_property": ["Our DFT code, r²SCAN relaxation in a fixed cell, 3 runs (6 atoms, 10×10×10 k-mesh, spin-polarised): from 11 s (1 step) to 15 s (3 steps) on 16 vCPUs (AMD EPYC), summing to 37 s."]}}